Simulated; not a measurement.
{"formula": "Rb2BeBr4", "space_group": "P2_1/m", "property": "effective masses", "method": {"name": "r²SCAN+rVV10 without spin–orbit coupling or phonons, as the bare bands' conductivity masses, averaged over each edge's carriers at 300 K", "program": "The DFT code and BoltzTraP2 26.3.1", "known_error": "In our tests against HSE06 with spin–orbit coupling, r²SCAN's mean masses were 8% off for the electrons of 12 semiconductors and 13% off for the holes of nine, which were mostly too light."}, "notes": ["A carrier's mass is the harmonic mean over directions.", "The distance to the next band is the least at one k-point, among the states within 0.1 eV of the edge.", "Values are capped at 50 mₑ. A heavier mass is only rough, and the interpolation's noise can make it far too light.", "Coordinates of k are in the reciprocal axes of the conventional cell.", "The remaining notes are on the crystal's structure and ground state.", "The gap of a halide in r²SCAN+rVV10 is typically 25 to 35% too narrow, by our tests."], "caution": "Some of these results are doubtful; see the notes after them.", "values": {"electron_mass_mₑ": 0.36, "electron_masses_by_direction_mₑ": {"along [10−1]": 0.35, "at 20° from [101]": 0.37, "along b": 0.38}, "electron_density_of_states_mass_mₑ": 0.36, "effective_density_of_conduction_states_at_300_K_per_cm3": 5.4e+18, "conduction_bottom_at": "Γ", "distance_to_the_next_conduction_band_eV": 1.31, "hole_mass_mₑ": 1.4, "hole_masses_by_direction_mₑ": {"along b": 0.49, "at 9° from a": "over 50", "at 9° from the normal to the ab plane": "over 50"}, "hole_density_of_states_mass_mₑ": 6.9, "effective_density_of_valence_states_at_300_K_per_cm3": 4.6e+20, "valence_top_at": "zone-boundary point k = (0.5, 0, 0)", "distance_to_the_next_valence_band_eV": 0.01}, "structure": {"cell": {"a": 6.85, "b": 7.206, "c": 9.589, "beta": 109.88}, "sites": [["Rb", "2e", 0.1634, 0.25, 0.4001], ["Rb", "2e", 0.3027, 0.25, 0.9692], ["Be", "2e", 0.6743, 0.25, 0.7731], ["Br", "2e", 0.834, 0.25, 0.0195], ["Br", "2e", 0.8981, 0.25, 0.6553], ["Br", "4f", 0.4769, 0.0049, 0.7137]], "relaxed_in": "r²SCAN+rVV10", "starting_structure": "a calculated one from the Alexandria database"}, "ground_state": {"method": "r²SCAN+rVV10", "program": "dft", "energy_above_hull_meV_per_atom": 0, "magnetic_order": "none"}, "notes_on_the_results": {"notes": ["Holes, whose edge lies at the zone-boundary point k = (0.5, 0, 0): 0.49 mₑ along b, 80 at 9° from a and 140 at 9° from the normal to the ab plane, with a harmonic mean of 1.45. Their density-of-states mass, with all bands and valleys, is 6.94 mₑ. At the edge's own wavevector, the next band lies 0.03 eV lower. Among the states within 0.1 eV of the edge, that vertical distance falls to about 0.01 eV.", "HSE06 puts the valence top at Γ, so the holes' masses may differ from these.", "With spin–orbit coupling the valence top is at Γ, so the holes' masses may differ from these."]}, "run_times": {"this_property": ["r²SCAN+rVV10 single point with band energies, 6 runs (14 atoms, 24 k-points): from 7 s (bands at 263 k-points) to 28 s (bands at 48 k-points) on 16 vCPUs, summing to 83 s.", "r²SCAN+rVV10 single point with band energies (14 atoms, 24 k-points, bands at 1 k-point): 6 s on 4 vCPUs (AMD EPYC).", "BoltzTraP2, band interpolation and Boltzmann transport (14 atoms, 9 bands, 566 irreducible k-points): 19 s on 4 vCPUs (Intel Xeon).", "Together these used 24 vCPU-minutes."]}}